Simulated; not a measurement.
{"formula": "Ce4Mg7Ge6", "space_group": "C2/m", "property": "Bader charges", "method": {"name": "r²SCAN, with Bader's analysis of the density", "program": "our DFT code", "known_error": "In our tests on over 100 crystals, our DFT code's and VASP's mean charges of an element differed by 0.01 e in the median, and by about 0.3 e at most, in perchlorates, where our DFT code's match a calculation with all the electrons."}, "notes": ["Sites are numbered by element in the order of the structure's list, and are given only where an element's atoms differ by 0.05 e or more.", "A Bader charge is not an oxidation state: in a salt it's usually smaller, and in an alloy it also counts how the atoms share the space.", "Our own script averages the atoms' charges, and gives any maximum of the density on a bond between two like atoms of a non-metal or metalloid to those atoms.", "Electrons between the atoms, as in an electride, count as an atom's unless the density has a maximum there.", "The remaining notes are on the crystal's structure and ground state.", "r²SCAN leaves the 4f electron of trivalent Ce at the Fermi level, which can make an insulator a metal. A partly filled 4f shell has several states in r²SCAN, and a calculation can end in one that is up to 0.1 eV per atom above the lowest.", "r²SCAN can give a metal moments that are too large, or that the real one lacks, and can choose the wrong order."], "caution": "The crystal's structure or ground state is in some doubt; see the notes after the results.", "values": {"mean_charges_e": {"Ce": 1.34, "Mg": 1.47, "Ge": -2.61}, "charges_of_unlike_sites_e": {"Ce1": 1.48, "Ce2": 1.2, "Mg1": 1.42, "Mg2": 1.5, "Mg3": 1.46, "Mg4": 1.49, "Ge1": -2.69, "Ge2": -2.55, "Ge3": -2.59}, "mean_basin_volumes_Å3": {"Ce": 23.9, "Mg": 7.5, "Ge": 41.2}}, "structure": {"cell": {"a": 16.743, "b": 4.432, "c": 12.599, "beta": 122.11}, "sites": [["Ce", "4i", 0.1301, 0, 0.3394], ["Ce", "4i", 0.2334, 0, 0.1105], ["Mg", "2a", 0, 0, 0], ["Mg", "4i", 0.1885, 0, 0.6547], ["Mg", "4i", 0.4395, 0, 0.105], ["Mg", "4i", 0.4608, 0, 0.3621], ["Ge", "4i", 0.1067, 0, 0.8089], ["Ge", "4i", 0.3515, 0, 0.4739], ["Ge", "4i", 0.3797, 0, 0.8496]], "relaxed_in": "r²SCAN", "starting_structure": "a calculated one from the Materials Project"}, "ground_state": {"method": "r²SCAN", "program": "our DFT code", "energy_above_hull_meV_per_atom": 0, "magnetic_order": "ferromagnetic", "kind_of_order_is_decided_in_this_method": false}, "notes_on_the_results": {"notes": ["The remaining notes are on the crystal's structure and ground state.", "The magnetic order is undecided, since the lowest states are too close to rank with confidence."]}, "run_times": {"this_property": ["Our DFT code, r²SCAN single point with Bader charges (17 atoms, 288 k-points, spin-polarised): 6.5 min on 16 vCPUs (AMD EPYC)."]}}